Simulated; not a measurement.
{"formula": "Ba2PtAg3", "space_group": "Fmmm", "property": "relaxed structure and formation energy", "method": {"name": "r²SCAN", "program": "our DFT code", "known_error": "On alloys and other crystals with few anions or none in our tests, it missed measured formation enthalpies by 0.05 eV per atom and volumes by 1.5% on average. Its competing phases and elements may have used any of our builds. Put on one zero, their energies agreed within 0.13 meV per atom in nine of ten, but about one magnetic run in fifty ended in another state."}, "notes": ["A learned potential took the relaxation's first steps, and DFT finished it. No distortion of lower symmetry was looked for, except any that an order of spins or orbitals brings, so the crystal may be unstable against one.", "The values with spin–orbit coupling rest on a further run, with no atom moved. All the others leave it out. In our tests on six compounds, our DFT code and VASP differed by 0.01 eV per atom on average in the coupling's effect on the formation energy.", "The hull is built from a list of measured and predicted phases of these elements, in the same method. Most of those were relaxed by a learned potential and then loosely by DFT, which in a few left the potential's cell as it was.", "In our tests the cohesive energies of 22 transition metals missed by 0.4 eV per atom on average, and a compound carries its elements' errors in proportion.", "The states at the Fermi level are averaged over about 0.1 eV.", "A label such as Ba1 counts that element's sites, in the structure's order.", "The formation energy is relative to bcc Ba, fcc Pt and fcc Ag.", "Our list of phases has no other structure of this formula, so none was compared."], "structure": {"cell": {"a": 8.716, "b": 9.546, "c": 16.375}, "sites": [["Ba", "8f", 0.25, 0.25, 0.25], ["Ba", "8g", 0.2421, 0, 0], ["Pt", "8i", 0, 0, 0.1641], ["Ag", "8i", 0, 0, 0.3309], ["Ag", "16m", 0, 0.2494, 0.4158]], "relaxed_in": "r²SCAN", "before_relaxation": {"source": "a calculated one from the Alexandria database", "space_group": "Fmmm", "cell": {"a": 8.734, "b": 9.683, "c": 16.601}, "sites": [["Ba", "8f", 0.25, 0.25, 0.25], ["Ba", "8g", 0.2424, 0, 0], ["Pt", "8i", 0, 0, 0.1638], ["Ag", "8i", 0, 0, 0.3305], ["Ag", "16m", 0, 0.2498, 0.4157]]}}, "values": {"formation_energy_eV_per_atom": -0.418, "energy_above_hull_meV_per_atom": 32, "cohesive_energy_eV_per_atom": 3.48, "band_gap_eV": 0.0, "states_at_fermi_level_per_eV_per_atom": 0.36, "unenhanced_sommerfeld_coefficient_mJ_per_K2_per_mol_of_atoms": 0.85, "density_g_per_cm3": 7.73, "volume_Å3_per_atom": 28.39, "magnetic_order": "none", "formation_energy_with_spin_orbit_eV_per_atom": -0.397, "band_gap_with_spin_orbit_eV": 0.0, "states_at_fermi_level_with_spin_orbit_per_eV_per_atom": 0.37, "dimensions_of_bonding": 3, "is_polar": false, "nearest_neighbours_Å": {"Pt–Ag": 2.73, "Ba–Pt": 3.42, "Ba–Ag": 3.48}, "neighbours": {"Ba1": "8 Ag (4 at 3.48 and 4 at 3.49 Å) and 4 Pt at 3.52 Å", "Ba2": "2 Pt at 3.42 Å and 10 Ag (4 at 3.48, 4 at 3.55 and 2 at 3.57 Å)", "Pt": "3 Ag at 2.73 Å and 6 Ba (2 at 3.42 and 4 at 3.52 Å)", "Ag1": "1 Pt at 2.73 Å, 2 Ag at 2.76 Å and 6 Ba (4 at 3.49 and 2 at 3.57 Å)", "Ag2": "1 Pt at 2.73 Å, 2 Ag at 2.76 Å and 6 Ba (4 at 3.48 and 2 at 3.55 Å)"}, "lowest_mixture_of_other_formulas": [{"formula": "BaAg2", "space_group": "P6/mmm", "share_of_atoms": 0.333, "formation_energy_eV_per_atom": -0.291, "structure_is_from": "the Materials Project"}, {"formula": "BaAg5", "space_group": "P6/mmm", "share_of_atoms": 0.333, "formation_energy_eV_per_atom": -0.164, "structure_is_from": "the Materials Project"}, {"formula": "BaPt", "space_group": "P6_3/mmc", "share_of_atoms": 0.333, "formation_energy_eV_per_atom": -0.893, "structure_is_from": "the Materials Project"}], "energy_above_that_mixture_meV_per_atom": 32}, "notes_on_the_results": {"notes": ["The BaAg₂ in the mixture lies 7 meV per atom below a measured form, which is in space group Imma (COD 2009180).", "No lower state came from starting with parallel spins."]}, "run_times": {"relaxation_and_ground_state": ["The learned potential PET-MAD, first guess at the structure, which DFT may not use (12 atoms): 9 s on 4 vCPUs (Intel Xeon).", "Our DFT code, r²SCAN single point, 2 runs (12 atoms): 14 s (135 k-points, light settings) and 24 s (32 k-points, spin-polarised) on 4 vCPUs (AMD EPYC).", "Our DFT code, r²SCAN single point, 3 runs (12 atoms): from 10 s to 11 s (both of those: 135 k-points, spin-polarised, light settings) on 16 vCPUs (AMD EPYC), summing to 32 s.", "Our DFT code, r²SCAN relaxation, 2 runs (12 atoms, 4 steps): 14 s (128 k-points) and 22 s (252 k-points) on 16 vCPUs (AMD EPYC).", "Our DFT code, r²SCAN single point with band energies (12 atoms, 147 k-points, bands at 110 k-points): 21 s on 16 vCPUs (AMD EPYC).", "Our DFT code, r²SCAN single point with density of states (12 atoms, 63 k-points, 504-point k-mesh for the density of states): 15 s on 16 vCPUs (AMD EPYC).", "Our DFT code, r²SCAN+SOC single point with density of states (12 atoms, 63 k-points, 504-point k-mesh for the density of states): 47 s on 16 vCPUs (AMD EPYC).", "Together these used 43 vCPU-minutes."]}}